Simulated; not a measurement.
{"formula": "Cs2VF4", "space_group": "I4/mmm", "property": "phonon spectrum", "method": {"name": "harmonic phonons by finite displacements in r²SCAN+U", "program": "The DFT code for the forces and phonopy 4.13 for the interpolation, with our own scripts for the force constants and sums", "known_error": "In our tests of r²SCAN on magnetic insulators, mostly with a U, the highest optical frequency at Γ, without any longitudinal shift, was typically 1% from the measured one and at worst 35% (17 crystals), and the entropy, which lacks the spins' part, up to 22% too low (4)."}, "notes": ["The force constants are from frozen waves at 8 distinct wavevectors, on a superlattice that is at least 12 Å across.", "Its magnetic state has less symmetry than its space group, as has any distortion that comes with it, which can split modes, and where it makes two kinds of one named point, the softer is listed.", "The LO–TO splitting is from Born charges and ε∞ found by perturbation theory with PBEsol+U, on the crystal as relaxed in PBEsol+U, with a U of 2.4 eV on V, so the longitudinal modes and the highest frequency are less sure than the rest.", "The optical frequencies at Γ are without the shift of the longitudinal modes.", "The sums over the modes are given whether or not the crystal survives to each temperature, and leave out anharmonicity, thermal expansion and the spins' part.", "An instability between the calculated wavevectors could be missed, as could a weak one to a uniform strain.", "The Debye temperature is that of a Debye spectrum with the same mean frequency, and can lie far from the usual one, which rests on the sound waves.", "The dispersion's lines are in the reciprocal axes of the conventional cell, and run from Γ up to the wave that doubles the primitive cell. A point with * is interpolated, which is least sure for the lowest branches, and can make a real mode imaginary. At ζ = 0 the longitudinal modes have their shift for that direction. The moments make some equivalent directions unlike. Each line is only one of those, and its indices don't say which.", "Wavevectors q are in the reciprocal axes of the conventional cell.", "The remaining notes are on the crystal's structure and ground state.", "In our tests on five chlorides and bromides, the gap in r²SCAN with a U was up to 1.5 eV too narrow. We have tested no fluoride, whose gap may be several eV too narrow.", "r²SCAN+U can choose the wrong magnetic order, or give one to a crystal that really has none."], "values": {"has_imaginary_modes": false, "highest_frequency_cm-1": 452, "optical_frequencies_at_gamma_cm-1": [59, 59, 91, 109, 109, 110, 165, 165, 185, 185, 206, 230, 230, 253, 352, 377, 377, 390], "highest_longitudinal_frequency_at_gamma_cm-1": 449, "frequencies_at_zone_boundary_cm-1": {"q = (0, 0, 1)": [23, 23, 52, 52, 57, 87, 110, 110, 127, 165, 165, 187, 187, 206, 230, 230, 248, 367, 377, 377, 443], "q = (1/2, 0, 1/2)": [62, 63, 64, 68, 75, 95, 122, 129, 142, 174, 175, 187, 201, 214, 227, 238, 316, 325, 377, 388, 426], "q = (1/2, 1/2, 0)": [67, 67, 68, 71, 77, 78, 129, 134, 137, 154, 174, 176, 206, 206, 224, 285, 285, 320, 354, 386, 451]}, "dispersion_cm-1": {"(ζ, 0, 0)": {"ζ = 0": [0, 0, 0, 59, 59, 91, 109, 110, 128, 165, 165, 185, 192, 206, 230, 253, 256, 352, 377, 390, 433], "ζ = 1/4*": [35, 43, 63, 66, 69, 82, 114, 118, 161, 168, 170, 184, 196, 211, 220, 248, 272, 344, 378, 386, 437], "ζ = 1/2*": [62, 62, 64, 69, 75, 95, 123, 129, 143, 174, 175, 187, 202, 214, 226, 239, 311, 330, 377, 388, 426], "ζ = 3/4*": [48, 48, 58, 60, 79, 86, 114, 117, 155, 168, 168, 186, 194, 214, 220, 244, 266, 327, 378, 412, 430], "ζ = 1": [23, 23, 52, 52, 57, 87, 110, 110, 127, 165, 165, 187, 187, 206, 230, 230, 248, 367, 377, 377, 443]}, "(ζ, ζ, 0)": {"ζ = 0": [0, 0, 0, 59, 59, 91, 109, 110, 128, 165, 165, 185, 192, 206, 230, 253, 256, 352, 377, 390, 433], "ζ = 1/8*": [23, 32, 54, 63, 63, 85, 114, 123, 144, 162, 171, 183, 194, 206, 230, 250, 259, 347, 376, 388, 439], "ζ = 1/4*": [49, 51, 67, 70, 76, 82, 121, 145, 152, 174, 174, 174, 199, 206, 239, 242, 266, 337, 371, 386, 448], "ζ = 3/8*": [62, 63, 71, 71, 76, 84, 128, 139, 141, 162, 172, 180, 206, 215, 219, 269, 277, 326, 362, 386, 451], "ζ = 1/2": [67, 67, 68, 71, 77, 78, 129, 134, 137, 154, 174, 176, 206, 206, 224, 285, 285, 320, 354, 386, 451]}, "(0, 0, ζ)": {"ζ = 0": [0, 0, 0, 59, 59, 91, 109, 109, 146, 165, 165, 185, 185, 206, 230, 230, 254, 352, 377, 377, 449], "ζ = 1/4*": [8, 8, 19, 58, 58, 90, 109, 109, 144, 165, 165, 186, 186, 206, 230, 230, 253, 355, 377, 377, 448], "ζ = 1/2*": [15, 15, 37, 56, 56, 89, 109, 109, 138, 165, 165, 186, 186, 206, 230, 230, 251, 360, 377, 377, 446], "ζ = 3/4*": [21, 21, 51, 54, 54, 87, 110, 110, 130, 165, 165, 187, 187, 206, 230, 230, 249, 365, 377, 377, 444], "ζ = 1": [23, 23, 52, 52, 57, 87, 110, 110, 127, 165, 165, 187, 187, 206, 230, 230, 248, 367, 377, 377, 443]}}, "density_of_states": {"bin_width_cm-1": 25, "percent_of_modes": [0, 3, 17, 8, 5, 8, 10, 8, 9, 6, 2, 2, 2, 3, 3, 6, 1, 4, 1]}, "mean_frequency_cm-1": 191, "mean_frequency_by_element_cm-1": {"Cs": 73, "V": 250, "F": 236}, "debye_temperature_of_the_mean_frequency_K": 367, "widest_gap_cm-1": 14, "branch_groups": [{"branches": 6, "range_cm-1": [0, 95], "kinetic_energy_percent": {"Cs": 93}}, {"branches": 15, "range_cm-1": [109, 452], "kinetic_energy_percent": {"F": 78, "V": 19}}], "zero_point_energy_meV_per_atom": 35.6, "vibrational_free_energy_meV_per_atom": {"50 K": 35, "100 K": 31, "200 K": 11, "298 K": -18, "600 K": -150, "1000 K": -384}, "vibrational_entropy_J_per_K_mol_atoms": {"50 K": 4.4, "100 K": 11.9, "200 K": 24.3, "298 K": 33.1, "600 K": 49.7, "1000 K": 62.2}, "isochoric_heat_capacity_J_per_K_mol_atoms": {"50 K": 7.5, "100 K": 14.6, "200 K": 20.8, "298 K": 22.8, "600 K": 24.4, "1000 K": 24.7}, "isochoric_specific_heat_at_298_K_J_per_g_K": 0.406, "mean_on_site_force_constant_N_per_m": {"Cs": 47, "V": 224, "F": 73}, "rms_displacement_along_one_axis_at_298_K_Å": {"Cs": 0.12, "V": 0.089, "F": 0.122}, "rms_displacement_along_one_axis_at_0_K_Å": {"Cs": 0.044, "V": 0.042, "F": 0.068}, "rms_displacement_by_axis_at_298_K_Å": {"Cs": {"c": 0.122, "perpendicular to c": 0.118}, "V": {"c": 0.099, "perpendicular to c": 0.083}, "F": {"c": 0.124, "perpendicular to c": 0.121}}}, "structure": {"cell": {"a": 4.27, "c": 14.757}, "sites": [["Cs", "4e", 0, 0, 0.3514], ["V", "2a", 0, 0, 0], ["F", "4c", 0, 0.5, 0], ["F", "4e", 0, 0, 0.1411]], "relaxed_in": "r²SCAN+U (U = 1 eV on V)", "starting_structure": "a calculated one from the Alexandria database"}, "ground_state": {"method": "r²SCAN+U", "program": "dft", "energy_above_hull_meV_per_atom": 0, "magnetic_order": "antiferromagnetic"}, "notes_on_the_results": {"notes": ["The zone's boundary is listed only where a wave doubles the cell. The softest mode there has 65% of its kinetic energy on Cs, 21% on F and 14% on V, and moves the atoms mostly perpendicular to c.", "The forces are those of its calculated antiferromagnetic order at 0 K."]}, "run_times": {"this_property": ["r²SCAN+U single point (14 atoms, 96 k-points, spin-polarised): 59 s on 4 vCPUs (Intel Xeon).", "r²SCAN+U single point, 51 runs (spin-polarised): from 8 s (14 atoms, 96 k-points) to 2.3 min (28 atoms, 48 k-points) on 16 vCPUs, summing to 39 min.", "PBEsol+U single point, 2 runs (14 atoms, spin-polarised): 15 s (36 k-points) and 32 s (144 k-points) on 4 vCPUs (Intel Xeon).", "PBEsol+U relaxation (14 atoms, 36 k-points, spin-polarised, 6 steps): 18 s on 4 vCPUs (Intel Xeon).", "PBEsol+U single point with band energies, 2 runs (14 atoms, 144 k-points, spin-polarised): 11 s (bands at 28 k-points) and 15 s (bands at 64 k-points) on 16 vCPUs (Intel Xeon).", "PBEsol+U DFPT permittivity and Born charges with their ground state (14 atoms, 75 k-points, further k-points of its own for the field's response, spin-polarised): 34 s on 16 vCPUs (Intel Xeon).", "phonopy, phonon spectrum and thermal properties from given force constants (7 atoms): 2 s on 4 vCPUs (AMD EPYC).", "phonopy, phonon density of states from given force constants (7 atoms): 2 s on 4 vCPUs (AMD EPYC).", "phonopy, phonon dispersion from given force constants (7 atoms): 1 s on 4 vCPUs (AMD EPYC).", "Together these used 11 vCPU-hours."]}}